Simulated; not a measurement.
{"series": "On HfF₄(100) with one added HfF₄ unit, a reagent hands one Cl to one Hf atom, and leaves with one of the surface's halogen atoms", "what_changes": "the reagent", "about": "These values are gathered from the members' own records, and the series may have further members that aren't given here. A pair of members is compared in the methods that have both. The methods disagree on it if two put it in opposite orders, each by more than any stated margin, and it's otherwise too close to tell if one is within that margin. Signs are counted likewise. A percentage is null where the mean size is within the margin. Agreement between methods doesn't show that they're right.", "quantities": [{"quantity": "the barrier from the lowest earlier minimum on the surface to the saddle, in eV", "methods_and_checks": ["A model of a step in thermal atomic layer etching. Materials and reagents are varied systematically, so this pair needn't be a known or workable etch. A star marks what is bound to the surface. Each gas is the one written molecule, though some would condense or form dimers, as those of Al and Ga do strongly. Plane-wave PAW DFT on slabs in the DFT code, with no zero-point terms. A learned potential proposed the structures, r²SCAN+rVV10 converged them, and any other method is a single point on those. This sort missed our check against the temperatures at which chlorosilanes begin to exchange Cl for F on fluoride powders, which tests only an order. Over 14 cases, the path's highest point over the free reagent in r²SCAN+rVV10 put 16 of 22 like pairs (73%) in the measured order, where the mark was 75% and chance gives 50%. No other reagent or sort of surface was tested. Si(CH₃)₄, which doesn't react, lay above SiCl₄ on 5 of the 5 fluorides that have both values, where the mark was 5 of 6. No single step's measured barrier was found. RPBE has no dispersion term, so can put a state that dispersion binds, as it does a large adsorbed molecule, far too high. The methods' agreement is therefore also counted without it. A search with twice the effort and another seed led DFT to a highest saddle or a product over 0.1 eV lower in 8 of 28 repeated cases (by up to 1.19 eV), and to another sort of outcome in 3. On bare oxides alone, it found a lower one in 4 of 7. "], "members": [{"member": "AlCl(CH₃)₂", "note": "No reliable value was found."}, {"member": "BCl₃", "note": "F* + BCl₃ → Cl* + BFCl₂. B goes to a terminal F of the same Hf atom. Its starting surface lies 0.1 eV above its lowest form.", "r²SCAN+rVV10": 0.32, "HSE06-D3(BJ)": 0.22, "rev-vdW-DF2": 0.19, "RPBE": 0.1, "ωB97M-V": 0.34}, {"member": "HCl", "note": "F* + HCl → Cl* + HF. H goes to a terminal F that isn't bonded to that Hf atom. In r²SCAN+rVV10 this path's own products lie 0.8 eV above the saddle. Its starting surface lies 0.1 eV above its lowest form. Its own record lists a doubt. It counts from the gas bound at another site. Its saddle is very loose, or another motion's.", "r²SCAN+rVV10": 0.31, "HSE06-D3(BJ)": 0.17, "rev-vdW-DF2": 0.12, "RPBE": -0.35, "ωB97M-V": 0.38}, {"member": "SiCl₂(CH₃)₂", "note": "F* + SiCl₂(CH₃)₂ → Cl* + SiFCl(CH₃)₂. Si goes to a terminal F of the same Hf atom. Its starting surface lies 0.1 eV above its lowest form. Its own record lists a doubt. It counts from the gas bound at another site.", "r²SCAN+rVV10": 0.87, "HSE06-D3(BJ)": 0.87, "rev-vdW-DF2": 0.76, "RPBE": 0.45, "ωB97M-V": 0.88}, {"member": "SiCl₄", "note": "F* + SiCl₄ → Cl* + SiFCl₃. Si goes to a terminal F of the same Hf atom. Its starting surface lies 0.1 eV above its lowest form. Its own record lists a doubt.", "r²SCAN+rVV10": 0.67, "HSE06-D3(BJ)": 0.67, "rev-vdW-DF2": 0.62, "RPBE": 0.37, "ωB97M-V": 0.72}, {"member": "SiHCl(CH₃)₂", "note": "F* + SiHCl(CH₃)₂ → Cl* + SiHF(CH₃)₂. Si goes to a terminal F of the same Hf atom. Its starting surface lies 0.1 eV above its lowest form. Its own record lists a doubt. It counts from the gas bound at another site.", "r²SCAN+rVV10": 0.84, "HSE06-D3(BJ)": 0.83, "rev-vdW-DF2": 0.74, "RPBE": 0.38, "ωB97M-V": 0.85}, {"member": "TiCl₄", "note": "F* + TiCl₄ → Cl* + TiFCl₃. Ti goes to a terminal F of the same Hf atom. The Ti–F bond is already made at the path's start, and its forming may have a barrier. In r²SCAN+rVV10 this path's own products lie 1.0 eV above the saddle. Its starting surface lies 0.1 eV above its lowest form.", "r²SCAN+rVV10": 0.17, "HSE06-D3(BJ)": 0.07, "rev-vdW-DF2": 0.1, "RPBE": -0.12, "ωB97M-V": 0.16}], "agreement": {"margin": 0.03, "all methods but RPBE": {"on_each_member's_sign": {"agree": 6, "disagree": 0}, "on_each_pair's_order": {"agree": 12, "disagree": 1, "too_close_to_tell": 2}}, "all methods": {"on_each_member's_sign": {"agree": 4, "disagree": 2}, "on_each_pair's_order": {"agree": 11, "disagree": 2, "too_close_to_tell": 2}}, "HSE06-D3(BJ) against r²SCAN+rVV10": {"on_each_member's_sign": {"agree": 6, "disagree": 0}, "on_each_pair's_order": {"agree": 13, "disagree": 0, "too_close_to_tell": 2}, "mean_difference": -0.0583, "mean_absolute_difference_as_percent_of_the_mean_size": 11.0, "mean_absolute_difference_in_changes_between_members_as_percent_of_their_mean_size": 20.0}, "rev-vdW-DF2 against r²SCAN+rVV10": {"on_each_member's_sign": {"agree": 6, "disagree": 0}, "on_each_pair's_order": {"agree": 12, "disagree": 0, "too_close_to_tell": 3}, "mean_difference": -0.108, "mean_absolute_difference_as_percent_of_the_mean_size": 20.4, "mean_absolute_difference_in_changes_between_members_as_percent_of_their_mean_size": 16.4}, "ωB97M-V against r²SCAN+rVV10": {"on_each_member's_sign": {"agree": 6, "disagree": 0}, "on_each_pair's_order": {"agree": 13, "disagree": 0, "too_close_to_tell": 2}, "mean_difference": 0.025, "mean_absolute_difference_as_percent_of_the_mean_size": 5.3, "mean_absolute_difference_in_changes_between_members_as_percent_of_their_mean_size": 9.7}, "RPBE against r²SCAN+rVV10": {"on_each_member's_sign": {"agree": 4, "disagree": 2}, "on_each_pair's_order": {"agree": 11, "disagree": 1, "too_close_to_tell": 3}, "mean_difference": -0.392, "mean_absolute_difference_as_percent_of_the_mean_size": 73.9, "mean_absolute_difference_in_changes_between_members_as_percent_of_their_mean_size": 52.0}}}, {"quantity": "the largest rise on the whole way from the reactants to the products, any desorption included, in eV", "methods_and_checks": ["A model of a step in thermal atomic layer etching. Materials and reagents are varied systematically, so this pair needn't be a known or workable etch. A star marks what is bound to the surface. Each gas is the one written molecule, though some would condense or form dimers, as those of Al and Ga do strongly. Plane-wave PAW DFT on slabs in the DFT code, with no zero-point terms. A learned potential proposed the structures, r²SCAN+rVV10 converged them, and any other method is a single point on those. This sort missed our check against the temperatures at which chlorosilanes begin to exchange Cl for F on fluoride powders, which tests only an order. Over 14 cases, the path's highest point over the free reagent in r²SCAN+rVV10 put 16 of 22 like pairs (73%) in the measured order, where the mark was 75% and chance gives 50%. No other reagent or sort of surface was tested. Si(CH₃)₄, which doesn't react, lay above SiCl₄ on 5 of the 5 fluorides that have both values, where the mark was 5 of 6. No single step's measured barrier was found. RPBE has no dispersion term, so can put a state that dispersion binds, as it does a large adsorbed molecule, far too high. The methods' agreement is therefore also counted without it. A search with twice the effort and another seed led DFT to a highest saddle or a product over 0.1 eV lower in 8 of 28 repeated cases (by up to 1.19 eV), and to another sort of outcome in 3. On bare oxides alone, it found a lower one in 4 of 7. "], "members": [{"member": "AlCl(CH₃)₂", "note": "F* + AlCl(CH₃)₂ → Cl* + AlF(CH₃)₂. Al goes to a terminal F of the same Hf atom. Another pose relaxed to a reacted state, so there may be an easier way. The Al–F bond is already made at the path's start, and its forming may have a barrier. In r²SCAN+rVV10 this path's own products lie 1.4 eV above the saddle. Its starting surface lies 0.1 eV above its lowest form. In r²SCAN+rVV10 it is the leaving molecule's desorption (with any later settling of the surface), after the exchange, from the most strongly bound state that was found, into which no path was calculated. Along the path alone it's 1.98 eV. Its own record lists a doubt.", "r²SCAN+rVV10": 2.48, "HSE06-D3(BJ)": 2.28, "rev-vdW-DF2": 1.99, "RPBE": 0.89, "ωB97M-V": 2.43}, {"member": "BCl₃", "note": "F* + BCl₃ → Cl* + BFCl₂. B goes to a terminal F of the same Hf atom. Its starting surface lies 0.1 eV above its lowest form. In r²SCAN+rVV10 it is the leaving molecule's desorption (with any later settling of the surface), after the exchange, from the most strongly bound state that a separate search found, into which no path was calculated. Along the path alone it's 0.61 eV.", "r²SCAN+rVV10": 0.9, "HSE06-D3(BJ)": 0.76, "rev-vdW-DF2": 0.59, "RPBE": 0.72, "ωB97M-V": 0.88}, {"member": "HCl", "note": "F* + HCl → Cl* + HF. H goes to a terminal F that isn't bonded to that Hf atom. In r²SCAN+rVV10 this path's own products lie 0.8 eV above the saddle. Its rise runs up to a product that has a lower form."}, {"member": "SiCl₂(CH₃)₂", "note": "F* + SiCl₂(CH₃)₂ → Cl* + SiFCl(CH₃)₂. Si goes to a terminal F of the same Hf atom. Its starting surface lies 0.1 eV above its lowest form. In r²SCAN+rVV10 it is the leaving molecule's desorption (with any later settling of the surface), after the exchange, from the most strongly bound state that was found, into which no path was calculated. Along the path alone it's 0.87 eV. Its own record lists a doubt.", "r²SCAN+rVV10": 1.18, "HSE06-D3(BJ)": 1.1, "rev-vdW-DF2": 0.89, "RPBE": 0.86, "ωB97M-V": 1.19}, {"member": "SiCl₄", "note": "F* + SiCl₄ → Cl* + SiFCl₃. Si goes to a terminal F of the same Hf atom. Its starting surface lies 0.1 eV above its lowest form. In r²SCAN+rVV10 it is the leaving molecule's desorption (with any later settling of the surface), after the exchange, from the most strongly bound state that was found, into which no path was calculated. Along the path alone it's 0.68 eV. Its own record lists a doubt.", "r²SCAN+rVV10": 0.82, "HSE06-D3(BJ)": 0.75, "rev-vdW-DF2": 0.62, "RPBE": 1.11, "ωB97M-V": 0.82}, {"member": "SiHCl(CH₃)₂", "note": "F* + SiHCl(CH₃)₂ → Cl* + SiHF(CH₃)₂. Si goes to a terminal F of the same Hf atom. Its starting surface lies 0.1 eV above its lowest form. In r²SCAN+rVV10 it is the leaving molecule's desorption (with any later settling of the surface), after the exchange, from the most strongly bound state that was found, into which no path was calculated. Along the path alone it's 0.90 eV. Its own record lists a doubt.", "r²SCAN+rVV10": 1.27, "HSE06-D3(BJ)": 1.17, "rev-vdW-DF2": 0.97, "RPBE": 0.69, "ωB97M-V": 1.28}, {"member": "TiCl₄", "note": "F* + TiCl₄ → Cl* + TiFCl₃. Ti goes to a terminal F of the same Hf atom. The Ti–F bond is already made at the path's start, and its forming may have a barrier. In r²SCAN+rVV10 this path's own products lie 1.0 eV above the saddle. Its starting surface lies 0.1 eV above its lowest form.", "r²SCAN+rVV10": 1.2, "HSE06-D3(BJ)": 1.09, "rev-vdW-DF2": 0.79, "RPBE": 0.64, "ωB97M-V": 1.17}], "agreement": {"margin": 0.03, "all methods but RPBE": {"on_each_member's_sign": {"agree": 6, "disagree": 0}, "on_each_pair's_order": {"agree": 13, "disagree": 0, "too_close_to_tell": 2}}, "all methods": {"on_each_member's_sign": {"agree": 6, "disagree": 0}, "on_each_pair's_order": {"agree": 5, "disagree": 7, "too_close_to_tell": 3}}, "HSE06-D3(BJ) against r²SCAN+rVV10": {"on_each_member's_sign": {"agree": 6, "disagree": 0}, "on_each_pair's_order": {"agree": 13, "disagree": 0, "too_close_to_tell": 2}, "mean_difference": -0.117, "mean_absolute_difference_as_percent_of_the_mean_size": 8.9, "mean_absolute_difference_in_changes_between_members_as_percent_of_their_mean_size": 8.9}, "rev-vdW-DF2 against r²SCAN+rVV10": {"on_each_member's_sign": {"agree": 6, "disagree": 0}, "on_each_pair's_order": {"agree": 13, "disagree": 0, "too_close_to_tell": 2}, "mean_difference": -0.333, "mean_absolute_difference_as_percent_of_the_mean_size": 25.5, "mean_absolute_difference_in_changes_between_members_as_percent_of_their_mean_size": 19.3}, "ωB97M-V against r²SCAN+rVV10": {"on_each_member's_sign": {"agree": 6, "disagree": 0}, "on_each_pair's_order": {"agree": 14, "disagree": 0, "too_close_to_tell": 1}, "mean_difference": -0.0133, "mean_absolute_difference_as_percent_of_the_mean_size": 1.5, "mean_absolute_difference_in_changes_between_members_as_percent_of_their_mean_size": 4.7}, "RPBE against r²SCAN+rVV10": {"on_each_member's_sign": {"agree": 6, "disagree": 0}, "on_each_pair's_order": {"agree": 5, "disagree": 7, "too_close_to_tell": 3}, "mean_difference": -0.49, "mean_absolute_difference_as_percent_of_the_mean_size": 44.8, "mean_absolute_difference_in_changes_between_members_as_percent_of_their_mean_size": 115.0}}}, {"quantity": "the saddle's energy from the gas, in eV", "methods_and_checks": ["A model of a step in thermal atomic layer etching. Materials and reagents are varied systematically, so this pair needn't be a known or workable etch. A star marks what is bound to the surface. Each gas is the one written molecule, though some would condense or form dimers, as those of Al and Ga do strongly. Plane-wave PAW DFT on slabs in the DFT code, with no zero-point terms. A learned potential proposed the structures, r²SCAN+rVV10 converged them, and any other method is a single point on those. This sort missed our check against the temperatures at which chlorosilanes begin to exchange Cl for F on fluoride powders, which tests only an order. Over 14 cases, the path's highest point over the free reagent in r²SCAN+rVV10 put 16 of 22 like pairs (73%) in the measured order, where the mark was 75% and chance gives 50%. No other reagent or sort of surface was tested. Si(CH₃)₄, which doesn't react, lay above SiCl₄ on 5 of the 5 fluorides that have both values, where the mark was 5 of 6. No single step's measured barrier was found. RPBE has no dispersion term, so can put a state that dispersion binds, as it does a large adsorbed molecule, far too high. The methods' agreement is therefore also counted without it. A search with twice the effort and another seed led DFT to a highest saddle or a product over 0.1 eV lower in 8 of 28 repeated cases (by up to 1.19 eV), and to another sort of outcome in 3. On bare oxides alone, it found a lower one in 4 of 7. "], "members": [{"member": "AlCl(CH₃)₂", "note": "F* + AlCl(CH₃)₂ → Cl* + AlF(CH₃)₂. Al goes to a terminal F of the same Hf atom. Another pose relaxed to a reacted state, so there may be an easier way. The Al–F bond is already made at the path's start, and its forming may have a barrier. In r²SCAN+rVV10 this path's own products lie 1.4 eV above the saddle. Its starting surface lies 0.1 eV above its lowest form. Its own record lists a doubt.", "r²SCAN+rVV10": -1.36, "HSE06-D3(BJ)": -1.31, "rev-vdW-DF2": -1.1, "RPBE": -0.25, "ωB97M-V": -1.38}, {"member": "BCl₃", "note": "F* + BCl₃ → Cl* + BFCl₂. B goes to a terminal F of the same Hf atom. Its starting surface lies 0.1 eV above its lowest form.", "r²SCAN+rVV10": -0.39, "HSE06-D3(BJ)": -0.36, "rev-vdW-DF2": -0.2, "RPBE": 0.51, "ωB97M-V": -0.36}, {"member": "HCl", "note": "F* + HCl → Cl* + HF. H goes to a terminal F that isn't bonded to that Hf atom. In r²SCAN+rVV10 this path's own products lie 0.8 eV above the saddle. Its starting surface lies 0.1 eV above its lowest form. Its own record lists a doubt. Its saddle is very loose, or another motion's.", "r²SCAN+rVV10": -0.41, "HSE06-D3(BJ)": -0.42, "rev-vdW-DF2": -0.36, "RPBE": -0.11, "ωB97M-V": -0.21}, {"member": "SiCl₂(CH₃)₂", "note": "F* + SiCl₂(CH₃)₂ → Cl* + SiFCl(CH₃)₂. Si goes to a terminal F of the same Hf atom. Its starting surface lies 0.1 eV above its lowest form. Its own record lists a doubt.", "r²SCAN+rVV10": -0.11, "HSE06-D3(BJ)": -0.06, "rev-vdW-DF2": 0.04, "RPBE": 0.86, "ωB97M-V": -0.12}, {"member": "SiCl₄", "note": "F* + SiCl₄ → Cl* + SiFCl₃. Si goes to a terminal F of the same Hf atom. Its starting surface lies 0.1 eV above its lowest form. Its own record lists a doubt.", "r²SCAN+rVV10": 0.06, "HSE06-D3(BJ)": 0.12, "rev-vdW-DF2": 0.24, "RPBE": 1.11, "ωB97M-V": 0.08}, {"member": "SiHCl(CH₃)₂", "note": "F* + SiHCl(CH₃)₂ → Cl* + SiHF(CH₃)₂. Si goes to a terminal F of the same Hf atom. Its starting surface lies 0.1 eV above its lowest form. Its own record lists a doubt.", "r²SCAN+rVV10": -0.2, "HSE06-D3(BJ)": -0.15, "rev-vdW-DF2": -0.05, "RPBE": 0.69, "ωB97M-V": -0.21}, {"member": "TiCl₄", "note": "F* + TiCl₄ → Cl* + TiFCl₃. Ti goes to a terminal F of the same Hf atom. The Ti–F bond is already made at the path's start, and its forming may have a barrier. In r²SCAN+rVV10 this path's own products lie 1.0 eV above the saddle. Its starting surface lies 0.1 eV above its lowest form.", "r²SCAN+rVV10": -0.98, "HSE06-D3(BJ)": -0.97, "rev-vdW-DF2": -0.62, "RPBE": 0.52, "ωB97M-V": -1.0}], "agreement": {"margin": 0.03, "all methods but RPBE": {"on_each_member's_sign": {"agree": 6, "disagree": 1}, "on_each_pair's_order": {"agree": 19, "disagree": 1, "too_close_to_tell": 1}}, "all methods": {"on_each_member's_sign": {"agree": 3, "disagree": 4}, "on_each_pair's_order": {"agree": 17, "disagree": 2, "too_close_to_tell": 2}}, "HSE06-D3(BJ) against r²SCAN+rVV10": {"on_each_member's_sign": {"agree": 7, "disagree": 0}, "on_each_pair's_order": {"agree": 20, "disagree": 0, "too_close_to_tell": 1}, "mean_difference": 0.0343, "mean_absolute_difference_as_percent_of_the_mean_size": 7.4, "mean_absolute_difference_in_changes_between_members_as_percent_of_their_mean_size": 5.0}, "rev-vdW-DF2 against r²SCAN+rVV10": {"on_each_member's_sign": {"agree": 6, "disagree": 1}, "on_each_pair's_order": {"agree": 20, "disagree": 0, "too_close_to_tell": 1}, "mean_difference": 0.191, "mean_absolute_difference_as_percent_of_the_mean_size": 38.2, "mean_absolute_difference_in_changes_between_members_as_percent_of_their_mean_size": 19.2}, "ωB97M-V against r²SCAN+rVV10": {"on_each_member's_sign": {"agree": 7, "disagree": 0}, "on_each_pair's_order": {"agree": 19, "disagree": 0, "too_close_to_tell": 2}, "mean_difference": 0.0271, "mean_absolute_difference_as_percent_of_the_mean_size": 8.8, "mean_absolute_difference_in_changes_between_members_as_percent_of_their_mean_size": 12.7}, "RPBE against r²SCAN+rVV10": {"on_each_member's_sign": {"agree": 3, "disagree": 4}, "on_each_pair's_order": {"agree": 18, "disagree": 1, "too_close_to_tell": 2}, "mean_difference": 0.96, "mean_absolute_difference_as_percent_of_the_mean_size": 191.5, "mean_absolute_difference_in_changes_between_members_as_percent_of_their_mean_size": 67.5}}}, {"quantity": "the adsorption energy, in eV", "methods_and_checks": ["A model of a step in thermal atomic layer etching. Materials and reagents are varied systematically, so this pair needn't be a known or workable etch. A star marks what is bound to the surface. Each gas is the one written molecule, though some would condense or form dimers, as those of Al and Ga do strongly. Plane-wave PAW DFT on slabs in the DFT code, with no zero-point terms. A learned potential proposed the structures, r²SCAN+rVV10 converged them, and any other method is a single point on those. This sort missed our check against the temperatures at which chlorosilanes begin to exchange Cl for F on fluoride powders, which tests only an order. Over 14 cases, the path's highest point over the free reagent in r²SCAN+rVV10 put 16 of 22 like pairs (73%) in the measured order, where the mark was 75% and chance gives 50%. No other reagent or sort of surface was tested. Si(CH₃)₄, which doesn't react, lay above SiCl₄ on 5 of the 5 fluorides that have both values, where the mark was 5 of 6. No single step's measured barrier was found. RPBE has no dispersion term, so can put a state that dispersion binds, as it does a large adsorbed molecule, far too high. The methods' agreement is therefore also counted without it. A search with twice the effort and another seed led DFT to a highest saddle or a product over 0.1 eV lower in 8 of 28 repeated cases (by up to 1.19 eV), and to another sort of outcome in 3. On bare oxides alone, it found a lower one in 4 of 7. "], "members": [{"member": "AlCl(CH₃)₂", "note": "F* + AlCl(CH₃)₂ → Cl* + AlF(CH₃)₂. The gas is bound as an adduct, by its Al to the surface's F. Its starting surface lies 0.1 eV above its lowest form. Its own record lists a doubt.", "r²SCAN+rVV10": -1.94, "HSE06-D3(BJ)": -1.8, "rev-vdW-DF2": -1.51, "RPBE": -0.13, "ωB97M-V": -1.99}, {"member": "BCl₃", "note": "F* + BCl₃ → Cl* + BFCl₂. The gas is bound as an adduct, by its B to the surface's F. Its starting surface lies 0.1 eV above its lowest form.", "r²SCAN+rVV10": -0.95, "HSE06-D3(BJ)": -0.83, "rev-vdW-DF2": -0.57, "RPBE": 0.72, "ωB97M-V": -0.94}, {"member": "HCl", "note": "F* + HCl → Cl* + HF. Its starting surface lies 0.1 eV above its lowest form. Its own record lists a doubt.", "r²SCAN+rVV10": -0.72, "HSE06-D3(BJ)": -0.59, "rev-vdW-DF2": -0.49, "RPBE": 0.24, "ωB97M-V": -0.6}, {"member": "SiCl₂(CH₃)₂", "note": "F* + SiCl₂(CH₃)₂ → Cl* + SiFCl(CH₃)₂. Its starting surface lies 0.1 eV above its lowest form. Its own record lists a doubt.", "r²SCAN+rVV10": -0.98, "HSE06-D3(BJ)": -0.93, "rev-vdW-DF2": -0.72, "RPBE": 0.41, "ωB97M-V": -1.0}, {"member": "SiCl₄", "note": "F* + SiCl₄ → Cl* + SiFCl₃. Its starting surface lies 0.1 eV above its lowest form. Its own record lists a doubt.", "r²SCAN+rVV10": -0.61, "HSE06-D3(BJ)": -0.56, "rev-vdW-DF2": -0.38, "RPBE": 0.74, "ωB97M-V": -0.65}, {"member": "SiHCl(CH₃)₂", "note": "F* + SiHCl(CH₃)₂ → Cl* + SiHF(CH₃)₂. Its starting surface lies 0.1 eV above its lowest form. Its own record lists a doubt.", "r²SCAN+rVV10": -1.04, "HSE06-D3(BJ)": -0.98, "rev-vdW-DF2": -0.79, "RPBE": 0.3, "ωB97M-V": -1.06}, {"member": "TiCl₄", "note": "F* + TiCl₄ → Cl* + TiFCl₃. The gas is bound as an adduct, by its Ti to the surface's F. Its starting surface lies 0.1 eV above its lowest form.", "r²SCAN+rVV10": -1.15, "HSE06-D3(BJ)": -1.04, "rev-vdW-DF2": -0.72, "RPBE": 0.64, "ωB97M-V": -1.16}], "agreement": {"margin": 0.03, "all methods but RPBE": {"on_each_member's_sign": {"agree": 7, "disagree": 0}, "on_each_pair's_order": {"agree": 17, "disagree": 2, "too_close_to_tell": 2}}, "all methods": {"on_each_member's_sign": {"agree": 1, "disagree": 6}, "on_each_pair's_order": {"agree": 12, "disagree": 7, "too_close_to_tell": 2}}, "HSE06-D3(BJ) against r²SCAN+rVV10": {"on_each_member's_sign": {"agree": 7, "disagree": 0}, "on_each_pair's_order": {"agree": 19, "disagree": 0, "too_close_to_tell": 2}, "mean_difference": 0.0943, "mean_absolute_difference_as_percent_of_the_mean_size": 8.9, "mean_absolute_difference_in_changes_between_members_as_percent_of_their_mean_size": 9.9}, "rev-vdW-DF2 against r²SCAN+rVV10": {"on_each_member's_sign": {"agree": 7, "disagree": 0}, "on_each_pair's_order": {"agree": 18, "disagree": 1, "too_close_to_tell": 2}, "mean_difference": 0.316, "mean_absolute_difference_as_percent_of_the_mean_size": 29.9, "mean_absolute_difference_in_changes_between_members_as_percent_of_their_mean_size": 22.9}, "ωB97M-V against r²SCAN+rVV10": {"on_each_member's_sign": {"agree": 7, "disagree": 0}, "on_each_pair's_order": {"agree": 19, "disagree": 1, "too_close_to_tell": 1}, "mean_difference": -0.00143, "mean_absolute_difference_as_percent_of_the_mean_size": 3.7, "mean_absolute_difference_in_changes_between_members_as_percent_of_their_mean_size": 12.6}, "RPBE against r²SCAN+rVV10": {"on_each_member's_sign": {"agree": 1, "disagree": 6}, "on_each_pair's_order": {"agree": 13, "disagree": 6, "too_close_to_tell": 2}, "mean_difference": 1.47, "mean_absolute_difference_as_percent_of_the_mean_size": 139.5, "mean_absolute_difference_in_changes_between_members_as_percent_of_their_mean_size": 76.3}}}, {"quantity": "the reaction energy, in eV", "methods_and_checks": ["A model of a step in thermal atomic layer etching. Materials and reagents are varied systematically, so this pair needn't be a known or workable etch. A star marks what is bound to the surface. Each gas is the one written molecule, though some would condense or form dimers, as those of Al and Ga do strongly. Plane-wave PAW DFT on slabs in the DFT code, with no zero-point terms. A learned potential proposed the structures, r²SCAN+rVV10 converged them, and any other method is a single point on those. This sort missed our check against the temperatures at which chlorosilanes begin to exchange Cl for F on fluoride powders, which tests only an order. Over 14 cases, the path's highest point over the free reagent in r²SCAN+rVV10 put 16 of 22 like pairs (73%) in the measured order, where the mark was 75% and chance gives 50%. No other reagent or sort of surface was tested. Si(CH₃)₄, which doesn't react, lay above SiCl₄ on 5 of the 5 fluorides that have both values, where the mark was 5 of 6. No single step's measured barrier was found. RPBE has no dispersion term, so can put a state that dispersion binds, as it does a large adsorbed molecule, far too high. The methods' agreement is therefore also counted without it. A search with twice the effort and another seed led DFT to a highest saddle or a product over 0.1 eV lower in 8 of 28 repeated cases (by up to 1.19 eV), and to another sort of outcome in 3. On bare oxides alone, it found a lower one in 4 of 7. "], "members": [{"member": "AlCl(CH₃)₂", "note": "F* + AlCl(CH₃)₂ → Cl* + AlF(CH₃)₂. The surfaces before and after are each in the lowest form that was found with the ligand on that atom, and not the path's own. Any moves count from a rebuilt surface, 0.09 eV below the prepared one in r²SCAN+rVV10, in which the Hf atom has 6 F as neighbours. r²SCAN+rVV10 chose those forms, and in rev-vdW-DF2, RPBE and HSE06-D3(BJ) the path's own starting surface is lower, and in rev-vdW-DF2 and RPBE the path's own product is lower. Its own record lists a doubt.", "r²SCAN+rVV10": 0.01, "rev-vdW-DF2": 0.01, "RPBE": 0.08, "HSE06-D3(BJ)": 0.0, "ωB97M-V": 0.01}, {"member": "BCl₃", "note": "F* + BCl₃ → Cl* + BFCl₂. The surfaces before and after are each in the lowest form that was found with the ligand on that atom, and not the path's own. Any moves count from a rebuilt surface, 0.09 eV below the prepared one in r²SCAN+rVV10, in which the Hf atom has 6 F as neighbours. r²SCAN+rVV10 chose those forms, and in rev-vdW-DF2, RPBE and HSE06-D3(BJ) the path's own starting surface is lower, and in rev-vdW-DF2 and RPBE the path's own product is lower.", "r²SCAN+rVV10": -0.38, "rev-vdW-DF2": -0.31, "RPBE": -0.25, "HSE06-D3(BJ)": -0.4, "ωB97M-V": -0.39}, {"member": "HCl", "note": "F* + HCl → Cl* + HF. The surfaces before and after are each in the lowest form that was found with the ligand on that atom, and not the path's own. Any moves count from a rebuilt surface, 0.09 eV below the prepared one in r²SCAN+rVV10, in which the Hf atom has 6 F as neighbours. r²SCAN+rVV10 chose those forms, and in rev-vdW-DF2, RPBE and HSE06-D3(BJ) the path's own starting surface is lower, and in RPBE the path's own product is lower. Its own record lists a doubt.", "r²SCAN+rVV10": 0.23, "rev-vdW-DF2": 0.25, "RPBE": 0.29, "HSE06-D3(BJ)": 0.14, "ωB97M-V": 0.22}, {"member": "SiCl₂(CH₃)₂", "note": "F* + SiCl₂(CH₃)₂ → Cl* + SiFCl(CH₃)₂. The surfaces before and after are each in the lowest form that was found with the ligand on that atom, and not the path's own. Any moves count from a rebuilt surface, 0.09 eV below the prepared one in r²SCAN+rVV10, in which the Hf atom has 6 F as neighbours. r²SCAN+rVV10 chose those forms, and in rev-vdW-DF2, RPBE and HSE06-D3(BJ) the path's own starting surface is lower, and in rev-vdW-DF2 and RPBE the path's own product is lower. Its own record lists a doubt.", "r²SCAN+rVV10": -0.25, "rev-vdW-DF2": -0.18, "RPBE": -0.12, "HSE06-D3(BJ)": -0.23, "ωB97M-V": -0.23}, {"member": "SiCl₄", "note": "F* + SiCl₄ → Cl* + SiFCl₃. The surfaces before and after are each in the lowest form that was found with the ligand on that atom, and not the path's own. Any moves count from a rebuilt surface, 0.09 eV below the prepared one in r²SCAN+rVV10, in which the Hf atom has 6 F as neighbours. r²SCAN+rVV10 chose those forms, and in rev-vdW-DF2, RPBE and HSE06-D3(BJ) the path's own starting surface is lower, and in RPBE the path's own product is lower. Its own record lists a doubt.", "r²SCAN+rVV10": -0.32, "rev-vdW-DF2": -0.23, "RPBE": -0.17, "HSE06-D3(BJ)": -0.29, "ωB97M-V": -0.3}, {"member": "SiHCl(CH₃)₂", "note": "F* + SiHCl(CH₃)₂ → Cl* + SiHF(CH₃)₂. The surfaces before and after are each in the lowest form that was found with the ligand on that atom, and not the path's own. Any moves count from a rebuilt surface, 0.09 eV below the prepared one in r²SCAN+rVV10, in which the Hf atom has 6 F as neighbours. r²SCAN+rVV10 chose those forms, and in rev-vdW-DF2, RPBE and HSE06-D3(BJ) the path's own starting surface is lower, and in rev-vdW-DF2 and RPBE the path's own product is lower. Its own record lists a doubt.", "r²SCAN+rVV10": -0.17, "rev-vdW-DF2": -0.11, "RPBE": -0.04, "HSE06-D3(BJ)": -0.16, "ωB97M-V": -0.16}, {"member": "TiCl₄", "note": "F* + TiCl₄ → Cl* + TiFCl₃. The surfaces before and after are each in the lowest form that was found with the ligand on that atom, and not the path's own. Any moves count from a rebuilt surface, 0.09 eV below the prepared one in r²SCAN+rVV10, in which the Hf atom has 6 F as neighbours. r²SCAN+rVV10 chose those forms, and in rev-vdW-DF2, RPBE and HSE06-D3(BJ) the path's own starting surface is lower, and in rev-vdW-DF2 and RPBE the path's own product is lower.", "r²SCAN+rVV10": 0.01, "rev-vdW-DF2": 0.04, "RPBE": 0.04, "HSE06-D3(BJ)": 0.0, "ωB97M-V": -0.02}], "agreement": {"margin": 0.03, "all methods but RPBE": {"on_each_member's_sign": {"agree": 5, "disagree": 0, "too_close_to_tell": 2}, "on_each_pair's_order": {"agree": 20, "disagree": 0, "too_close_to_tell": 1}}, "all methods": {"on_each_member's_sign": {"agree": 5, "disagree": 0, "too_close_to_tell": 2}, "on_each_pair's_order": {"agree": 20, "disagree": 0, "too_close_to_tell": 1}}, "rev-vdW-DF2 against r²SCAN+rVV10": {"on_each_member's_sign": {"agree": 5, "disagree": 0, "too_close_to_tell": 2}, "on_each_pair's_order": {"agree": 20, "disagree": 0, "too_close_to_tell": 1}, "mean_difference": 0.0486, "mean_absolute_difference_as_percent_of_the_mean_size": 24.8, "mean_absolute_difference_in_changes_between_members_as_percent_of_their_mean_size": 14.9}, "HSE06-D3(BJ) against r²SCAN+rVV10": {"on_each_member's_sign": {"agree": 5, "disagree": 0, "too_close_to_tell": 2}, "on_each_pair's_order": {"agree": 20, "disagree": 0, "too_close_to_tell": 1}, "mean_difference": -0.01, "mean_absolute_difference_as_percent_of_the_mean_size": 13.9, "mean_absolute_difference_in_changes_between_members_as_percent_of_their_mean_size": 16.7}, "ωB97M-V against r²SCAN+rVV10": {"on_each_member's_sign": {"agree": 5, "disagree": 0, "too_close_to_tell": 2}, "on_each_pair's_order": {"agree": 20, "disagree": 0, "too_close_to_tell": 1}, "mean_difference": 0.0, "mean_absolute_difference_as_percent_of_the_mean_size": 7.3, "mean_absolute_difference_in_changes_between_members_as_percent_of_their_mean_size": 8.4}, "RPBE against r²SCAN+rVV10": {"on_each_member's_sign": {"agree": 5, "disagree": 0, "too_close_to_tell": 2}, "on_each_pair's_order": {"agree": 20, "disagree": 0, "too_close_to_tell": 1}, "mean_difference": 0.1, "mean_absolute_difference_as_percent_of_the_mean_size": 51.1, "mean_absolute_difference_in_changes_between_members_as_percent_of_their_mean_size": 20.4}}}]}